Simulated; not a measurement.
{"formula": "MgSiO3", "space_group": "Pnma", "property": "point defect", "of": {"defect": "Mg on Si's site"}, "method": {"name": "HSE06 supercell at one k-point, with the atoms held where r²SCAN left them after a search in PBEsol, and corrected for its size", "program": "VASP 6.6.1, with our DFT code for the band gap and the permittivities, and pydefect 0.10.1 for the correction", "known_error": "This sort of defect wasn't checked systematically, but donors' levels deeper than 0.1 eV were 0.3 eV from measured ones on average, and anion vacancies' 0.5 eV; it binds localised holes less deeply than our study in r²SCAN, by up to 2 eV in the widest gaps."}, "notes": ["Charges from +4 to −2 were calculated, in a supercell of 80 atoms whose images lie 9.5 Å apart. There, at one mean-value k-point, away from Γ, VASP relaxed 27 defect structures with PBEsol, and then, with r²SCAN, the best at each charge that the defect held. A relaxation stops, often at its first step in the second functional, once it is predicted to gain under 4 meV more in the first or 8 meV in the second, and that gain is counted. One that runs out of steps may have up to 50 meV left. The size correction (after Kumagai and Oba) uses a static permittivity of 13 to 24 by axis.", "Only the nearest neighbours are listed, so longer bonds may be left out.", "The remaining notes are on the crystal's structure and ground state.", "The measured crystal that matches it was made under high pressure, and may be only metastable at normal pressure.", "A real form can lie above another if it is made at high pressure or temperature. DFT can also misrank two forms, as r²SCAN puts rutile above anatase, and hcp Co above bcc.", "The gap in r²SCAN is typically 20 to 30% too narrow, by our tests."], "caution": "Some of these results are doubtful; see the notes after them.", "values": {"host_band_gap_eV": 7.93, "stable_charges": [0, -1, -2], "further_charges_may_be_stable": true, "transition_levels": [{"charges": "0/-1", "above_valence_band_eV": null, "below_conduction_band_eV": null}, {"charges": "-1/-2", "above_valence_band_eV": 1.13, "below_conduction_band_eV": 6.8}]}, "structure": {"cell": {"a": 4.933, "b": 6.899, "c": 4.774}, "sites": [["Mg", "4c", 0.0576, 0.25, 0.4849], ["Si", "4a", 0, 0, 0], ["O", "4c", 0.466, 0.25, 0.6034], ["O", "8d", 0.2015, 0.5534, 0.6965]], "relaxed_in": "r²SCAN", "starting_structure": "a measured one from the Crystallography Open Database"}, "ground_state": {"method": "r²SCAN", "program": "our DFT code", "energy_above_hull_meV_per_atom": 201, "magnetic_order": "none"}, "notes_on_the_results": {"notes": ["VASP then ran HSE06 on three of the defect's structures and on the perfect cell, with the atoms held. Those are the states that were stable in r²SCAN or might become so, and the hybrid hasn't tested any other charge. The valence-band top is the perfect cell's highest level, moved by r²SCAN's step from its k-point to the true top, and the gap of 7.9 eV is HSE06's by our DFT code.", "As the Fermi level rises through the gap, the defect's charge goes from 0 to −1, then −2. (0/−1) isn't settled: at a charge of 0, a further hole may well be held like the one before it, but this method can't show by how much. (−1/−2) lies 1.13 eV above the valence-band top and 6.80 eV below the conduction-band bottom. It isn't known whether the defect can turn positive.", "Counting from the valence-band top, the study from r²SCAN's energies, in the same gap, has (0/−1) not settled; (−1/−2) at 2.00 eV. That study's energy at a charge of −1 isn't plain r²SCAN's, whose self-interaction tends to spread a carrier. The trapped hole's energy is taken from its orbital, as calculated in the same structure without that carrier.", "At a charge of −2, it has 6 O at 1.95 Å, where Si had 6 O at 1.79 Å. At a charge of −1, with one unpaired electron and 87% of the atoms' spin on two O, it has 6 O at 1.92 to 2.12 Å, where Si had 6 O at 1.79 Å.", "With self-interaction taken out, the study in r²SCAN traps a hole 2.00 eV from the valence-band top, at a charge of −1. Methods can differ by half an eV or more on such a carrier, even on one structure.", "HSE06 often makes so wide a gap too narrow, by a few tenths of an eV or, in the widest, by over 2 eV, so levels may lie further from one edge or both than is given, and one just inside the true gap may be missed.", "The remaining notes are on the crystal's structure and ground state.", "The crystal lies 201 meV per atom above another structure of this formula, a measured one (COD 1548551) in space group P2_1/c."]}, "run_times": {"this_property": ["Our DFT code, r²SCAN single point (20 atoms, 72 k-points): 11 s on 4 vCPUs (Intel Xeon).", "Our DFT code, HSE06 single point with band energies (20 atoms, 32 k-points, bands at 1 k-point): 34 s on 16 vCPUs (Intel Xeon).", "Our DFT code, r²SCAN single point with band energies (20 atoms, 108 k-points, bands at 4 k-points): 12 s on 4 vCPUs (Intel Xeon).", "Our DFT code, r²SCAN DFPT Γ-point phonons, permittivity and Born charges with their ground state (20 atoms, 72 k-points, further k-points of its own for the field's response): 28 s on 16 vCPUs (AMD EPYC).", "pydefect, finite-size charge corrections, 38 runs: 2 to 4 s each on 4 vCPUs, summing to 79 s.", "Its runs, timed or not, include those on the perfect crystal, and the semilocal search for the defect's structures."]}}